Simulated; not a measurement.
{"pair": "H–S", "atomic_numbers": [1, 16], "series": ["Short-range repulsion between H and another atom", "Short-range repulsion between S and another atom"], "about": "The energy of two neutral atoms as they're pushed together, over that of the separate atoms in the same method. It sets how an ion scatters and slows in plasma etching, sputtering and implantation. Each value is that of the lowest electronic state found with the nuclei at rest. A real collision can be too fast to stay in that state, and can eject electrons, and in a solid the neighbours change the last few eV.", "method": "All-electron calculations in PySCF, spin-unrestricted, with scalar relativity (spin-free X2C), Gaussian nuclei, density fitting and no spin–orbit coupling. The basis is Dyall's uncontracted all-electron triple-zeta one, to which we added even-tempered diffuse functions, and d and f functions in its gaps. It has no counterpoise correction. Of the functionals, r²SCAN is the main one, and only ωB97M-V has a term for dispersion.", "search": "At each distance r²SCAN searched the spins and the numbers of filled σ, π, δ and φ orbitals, in the like double-zeta basis, with real orbitals and the symmetry C2v. It moved one electron at a time, tried the neighbouring distances' configurations and orbitals, and tried opposite spins on the two atoms. The other methods ranked up to twelve of its configurations within 2 eV of its lowest, in that basis. Its own lowest few and each of theirs were then run in the triple-zeta basis, where each method gives its lowest. They all start from r²SCAN's orbitals, so they can miss a state that it puts higher or lacks, as where Hartree–Fock would part the two spins further, or slide into another of the same symmetry. No solution's stability was tested, so one may be a saddle point, and too high. For each free atom, up to eight within 2 eV were run in every method. A d-block atom was also run from every high-spin filling of its s and d orbitals, and of their hybrids. Under about 100 eV, Hartree–Fock then made a like search of its own for the pair, and gives the lower of its two results. MP2 and CCSD(T) weren't run on that search's states.", "correlated_methods": "CCSD(T) is unrestricted MP2 in the triple-zeta basis, plus the difference between CCSD(T) and MP2 in the double-zeta one, without its highest empty orbitals. For the pair it's the lowest over the configurations that are lowest in r²SCAN, ωB97M-V or MP2. A run with an amplitude over 0.6 has broken down, and isn't counted, for the pair or for an atom. CCSD(T) also needs the same Hartree–Fock determinant in both bases. So under 100 eV it isn't given where a jump in the difference between their MP2 correlation energies suggests otherwise, as at about 0.2% of points. MP2 and CCSD(T) correlate all 17 electrons.", "formulas": "ZBL, Kr–C and Molière aren't calculations of this pair. They're the general screened Coulomb formulas that simulators of sputtering and implantation use, with the last two on Firsov's screening length, as in SDTrimSP's manual (Mutzke et al., report IPP 2019-02).", "numerical_checks": "A sample of 89 pairs was searched again, about twice as widely. Atoms with open d shells are the hardest to search, and there is one such atom in 39 of those pairs, and two in 14. Of the sample's 1845 distances, the second search was over 0.05 eV lower at 5 (at worst by 0.08 eV, for Mg–La at 2.2 Å, or 4% of its energy of 2.11 eV), and the first at 4 (at worst by 0.12 eV, for Br–Zr at 2 Å, or 7.1% of its energy of -1.67 eV). At 24 test geometries of 12 pairs, a much finer grid, exact integrals on the same density, and dropping fewer nearly dependent functions each moved r²SCAN's repulsion by at most 0.004 eV, and at most 0.7%.", "lab_check": "This sort of pair hasn't been checked against measurements, which we have only for pairs of noble gases. Pairs of noble gases missed our check against 26 curves of 14 pairs, which were fitted to the scattering of fast beams between 1954 and 1974, and mostly come from one review (Leonas, Sov. Phys. Usp. 15, 266 (1973)). At the middles of those curves, from 0.4 to 78 eV, r²SCAN's closest approach is off by a mean 5.4% (the mark was 5%, the signed mean is +3.7% and the worst 13%), CCSD(T)'s by 5.4% and the ZBL formula's by 9.7%. In its changes between pairs, of a mean 0.61 Å, r²SCAN is off by 21% (the mark was a third), with the right sign in 219 of the 222 over 0.1 Å.", "free_atoms_in_r²SCAN": {"H": {"spin": 1, "highest_filled_level_eV": -8.03}, "S": {"spin": 2, "highest_filled_level_eV": -6.39}}, "energies_eV": [{"distance_Å": 0.05, "r²SCAN": 3331.3, "LDA": 3331.7, "PBE0": 3331.5, "ωB97M-V": 3331.4, "Hartree–Fock": 3333.0, "MP2": 3331.5, "CCSD(T)": 3331.5, "ZBL": 3330.6, "Kr–C": 3445.5, "Molière": 3282.2}, {"distance_Å": 0.07, "r²SCAN": 2141.0, "LDA": 2141.0, "PBE0": 2141.2, "ωB97M-V": 2141.2, "Hartree–Fock": 2142.7, "MP2": 2141.1, "CCSD(T)": 2141.2, "ZBL": 2126.8, "Kr–C": 2214.6, "Molière": 2106.0}, {"distance_Å": 0.1, "r²SCAN": 1286.5, "LDA": 1286.4, "PBE0": 1286.6, "ωB97M-V": 1286.6, "Hartree–Fock": 1288.1, "MP2": 1286.5, "CCSD(T)": 1286.5, "ZBL": 1275.4, "Kr–C": 1336.8, "Molière": 1273.3}, {"distance_Å": 0.125, "r²SCAN": 908.8, "LDA": 908.7, "PBE0": 908.9, "ωB97M-V": 908.9, "Hartree–Fock": 910.3, "MP2": 908.7, "CCSD(T)": 908.7, "ZBL": 905.5, "Kr–C": 953.1, "Molière": 909.7}, {"distance_Å": 0.15, "r²SCAN": 671.8, "LDA": 671.7, "PBE0": 672.0, "ωB97M-V": 671.8, "Hartree–Fock": 673.2, "MP2": 671.7, "CCSD(T)": 671.7, "ZBL": 674.0, "Kr–C": 712.5, "Molière": 681.2}, {"distance_Å": 0.2, "r²SCAN": 405.3, "LDA": 405.0, "PBE0": 405.4, "ωB97M-V": 405.2, "Hartree–Fock": 406.7, "MP2": 405.1, "CCSD(T)": 405.1, "ZBL": 409.1, "Kr–C": 437.2, "Molière": 419.0}, {"distance_Å": 0.25, "r²SCAN": 269.4, "LDA": 268.9, "PBE0": 269.5, "ωB97M-V": 269.3, "Hartree–Fock": 270.9, "MP2": 269.3, "CCSD(T)": 269.2, "ZBL": 268.6, "Kr–C": 291.2, "Molière": 279.9}, {"distance_Å": 0.3, "r²SCAN": 191.3, "LDA": 190.6, "PBE0": 191.3, "ωB97M-V": 191.2, "Hartree–Fock": 192.8, "MP2": 191.2, "CCSD(T)": 191.1, "ZBL": 185.7, "Kr–C": 204.7, "Molière": 197.9}, {"distance_Å": 0.35, "r²SCAN": 141.2, "LDA": 140.4, "PBE0": 141.2, "ωB97M-V": 141.1, "Hartree–Fock": 142.8, "MP2": 141.2, "CCSD(T)": 141.1, "ZBL": 133.2, "Kr–C": 149.4, "Molière": 146.0}, {"distance_Å": 0.4, "r²SCAN": 106.1, "LDA": 105.4, "PBE0": 106.2, "ωB97M-V": 106.1, "Hartree–Fock": 107.8, "MP2": 106.2, "CCSD(T)": 106.1, "ZBL": 98.25, "Kr–C": 112.2, "Molière": 111.2}, {"distance_Å": 0.45, "r²SCAN": 80.19, "LDA": 79.48, "PBE0": 80.27, "ωB97M-V": 80.1, "Hartree–Fock": 81.81, "MP2": 80.27, "CCSD(T)": 80.21, "ZBL": 74.15, "Kr–C": 86.13, "Molière": 86.84}, {"distance_Å": 0.5, "r²SCAN": 60.43, "LDA": 59.8, "PBE0": 60.52, "ωB97M-V": 60.33, "Hartree–Fock": 61.97, "MP2": 60.51, "CCSD(T)": 60.45, "ZBL": 57.02, "Kr–C": 67.27, "Molière": 69.23}, {"distance_Å": 0.6, "r²SCAN": 33.49, "LDA": 33.01, "PBE0": 33.6, "ωB97M-V": 33.38, "Hartree–Fock": 34.86, "MP2": 33.56, "CCSD(T)": 33.5, "ZBL": 35.29, "Kr–C": 42.75, "Molière": 46.06}, {"distance_Å": 0.7, "r²SCAN": 17.46, "LDA": 17.07, "PBE0": 17.58, "ωB97M-V": 17.36, "Hartree–Fock": 18.7, "MP2": 17.53, "CCSD(T)": 17.47, "ZBL": 22.91, "Kr–C": 28.34, "Molière": 32.02}, {"distance_Å": 0.8, "r²SCAN": 7.951, "LDA": 7.596, "PBE0": 8.066, "ωB97M-V": 7.861, "Hartree–Fock": 9.12, "MP2": 8.029, "CCSD(T)": 7.976, "ZBL": 15.43, "Kr–C": 19.41, "Molière": 22.93}, {"distance_Å": 0.9, "r²SCAN": 2.359, "LDA": 2.011, "PBE0": 2.468, "ωB97M-V": 2.289, "Hartree–Fock": 3.492, "MP2": 2.454, "CCSD(T)": 2.4, "ZBL": 10.7, "Kr–C": 13.65, "Molière": 16.78}, {"distance_Å": 1.0, "r²SCAN": -0.857, "LDA": -1.219, "PBE0": -0.756, "ωB97M-V": -0.907, "Hartree–Fock": 0.264, "MP2": -0.741, "CCSD(T)": -0.801, "ZBL": 7.587, "Kr–C": 9.812, "Molière": 12.47}, {"distance_Å": 1.1, "r²SCAN": -2.622, "LDA": -3.009, "PBE0": -2.526, "ωB97M-V": -2.653, "Hartree–Fock": -1.492, "MP2": -2.481, "CCSD(T)": -2.55, "ZBL": 5.484, "Kr–C": 7.185, "Molière": 9.378}], "closest_approach": {"about": "The turning point of a head-on collision with that energy in the centre-of-mass frame, by interpolating each method's energies.", "values": [{"energy_eV": 1, "distance_Å": {"r²SCAN": 0.936, "LDA": 0.926, "PBE0": 0.939, "ωB97M-V": 0.934, "Hartree–Fock": 0.972, "MP2": 0.938, "CCSD(T)": 0.937, "ZBL": 1.707, "Kr–C": 1.849, "Molière": 1.98}, "formulas'_errors_in_%_of_r²SCAN's_distance": {"ZBL": 82.4, "Kr–C": 97.7, "Molière": 111.6}, "of_the_methods_but_Hartree–Fock": {"spread_in_%_of_r²SCAN's_distance": 1.4, "against_ZBL": "all stop the atoms closer together"}}, {"energy_eV": 3, "distance_Å": {"r²SCAN": 0.885, "LDA": 0.878, "PBE0": 0.888, "ωB97M-V": 0.884, "Hartree–Fock": 0.912, "MP2": 0.887, "CCSD(T)": 0.886, "ZBL": 1.299, "Kr–C": 1.408, "Molière": 1.531}, "formulas'_errors_in_%_of_r²SCAN's_distance": {"ZBL": 46.8, "Kr–C": 59.1, "Molière": 72.9}, "of_the_methods_but_Hartree–Fock": {"spread_in_%_of_r²SCAN's_distance": 1.1, "against_ZBL": "all stop the atoms closer together"}}, {"energy_eV": 10, "distance_Å": {"r²SCAN": 0.774, "LDA": 0.769, "PBE0": 0.775, "ωB97M-V": 0.772, "Hartree–Fock": 0.788, "MP2": 0.774, "CCSD(T)": 0.774, "ZBL": 0.919, "Kr–C": 0.994, "Molière": 1.077}, "formulas'_errors_in_%_of_r²SCAN's_distance": {"ZBL": 18.8, "Kr–C": 28.5, "Molière": 39.3}, "of_the_methods_but_Hartree–Fock": {"spread_in_%_of_r²SCAN's_distance": 0.7, "against_ZBL": "all stop the atoms closer together"}}, {"energy_eV": 30, "distance_Å": {"r²SCAN": 0.618, "LDA": 0.615, "PBE0": 0.618, "ωB97M-V": 0.617, "Hartree–Fock": 0.625, "MP2": 0.618, "CCSD(T)": 0.618, "ZBL": 0.636, "Kr–C": 0.686, "Molière": 0.719}, "formulas'_errors_in_%_of_r²SCAN's_distance": {"ZBL": 3.0, "Kr–C": 11.0, "Molière": 16.4}, "of_the_methods_but_Hartree–Fock": {"spread_in_%_of_r²SCAN's_distance": 0.5, "against_ZBL": "all stop the atoms closer together"}}, {"energy_eV": 100, "distance_Å": {"r²SCAN": 0.4106, "LDA": 0.4092, "PBE0": 0.4107, "ωB97M-V": 0.4105, "Hartree–Fock": 0.4136, "MP2": 0.4107, "CCSD(T)": 0.4106, "ZBL": 0.397, "Kr–C": 0.4213, "Molière": 0.4209}, "formulas'_errors_in_%_of_r²SCAN's_distance": {"ZBL": -3.3, "Kr–C": 2.6, "Molière": 2.5}, "of_the_methods_but_Hartree–Fock": {"spread_in_%_of_r²SCAN's_distance": 0.4, "against_ZBL": "all stop the atoms farther apart"}}, {"energy_eV": 300, "distance_Å": {"r²SCAN": 0.2359, "LDA": 0.2357, "PBE0": 0.2359, "ωB97M-V": 0.2358, "Hartree–Fock": 0.2365, "MP2": 0.2358, "CCSD(T)": 0.2358, "ZBL": 0.2362, "Kr–C": 0.2461, "Molière": 0.2408}, "formulas'_errors_in_%_of_r²SCAN's_distance": {"ZBL": 0.1, "Kr–C": 4.3, "Molière": 2.1}, "of_the_methods_but_Hartree–Fock": {"spread_in_%_of_r²SCAN's_distance": 0.1, "against_ZBL": "all stop the atoms closer together"}}, {"energy_eV": 1000, "distance_Å": {"r²SCAN": 0.1177, "LDA": 0.1177, "PBE0": 0.1177, "ωB97M-V": 0.1177, "Hartree–Fock": 0.1178, "MP2": 0.1177, "CCSD(T)": 0.1177, "ZBL": 0.1173, "Kr–C": 0.1212, "Molière": 0.1175}, "formulas'_errors_in_%_of_r²SCAN's_distance": {"ZBL": -0.3, "Kr–C": 2.9, "Molière": -0.2}, "of_the_methods_but_Hartree–Fock": {"spread_in_%_of_r²SCAN's_distance": 0.0, "against_ZBL": "all stop the atoms farther apart"}}, {"energy_eV": 3000, "distance_Å": {"r²SCAN": 0.0543, "LDA": 0.0543, "PBE0": 0.0543, "ωB97M-V": 0.0543, "Hartree–Fock": 0.0543, "MP2": 0.0543, "CCSD(T)": 0.0543, "ZBL": 0.0542, "Kr–C": 0.0557, "Molière": 0.0536}, "formulas'_errors_in_%_of_r²SCAN's_distance": {"ZBL": -0.2, "Kr–C": 2.6, "Molière": -1.2}, "of_the_methods_but_Hartree–Fock": {"spread_in_%_of_r²SCAN's_distance": 0.0, "against_ZBL": "all stop the atoms farther apart"}}]}, "momentum_transfer_cross_section": {"about": "The classical scattering integral of 1 − cos θ over the impact area, at that energy in the centre-of-mass frame, by our own quadrature. A calculated curve counts only where it's positive, so the pair's attraction is left out. The nuclear stopping is the energy that the moving atom loses to one at rest, integrated over the impact area, and so is that area times half its loss in a head-on collision. It's for the elements' mean masses, and leaves out electronic stopping.", "values": [{"energy_eV": 100, "area_Å²": {"r²SCAN": 0.737, "LDA": 0.732, "PBE0": 0.737, "ωB97M-V": 0.736, "Hartree–Fock": 0.749, "MP2": 0.737, "CCSD(T)": 0.737, "ZBL": 0.696, "Kr–C": 0.797, "Molière": 0.833}, "formulas'_errors_in_%_of_r²SCAN's_area": {"ZBL": -5.5, "Kr–C": 8.2, "Molière": 13.1}, "nuclear_stopping": {"H on S": {"energy_in_the_laboratory_eV": 103, "eV_Å²": {"r²SCAN": 4.49, "ZBL": 4.25}}, "S on H": {"energy_in_the_laboratory_eV": 3281, "eV_Å²": {"r²SCAN": 143.0, "ZBL": 135.0}}}}, {"energy_eV": 300, "area_Å²": {"r²SCAN": 0.285, "LDA": 0.284, "PBE0": 0.285, "ωB97M-V": 0.285, "Hartree–Fock": 0.288, "MP2": 0.285, "CCSD(T)": 0.285, "ZBL": 0.271, "Kr–C": 0.3, "Molière": 0.294}, "formulas'_errors_in_%_of_r²SCAN's_area": {"ZBL": -5.0, "Kr–C": 5.2, "Molière": 3.1}, "nuclear_stopping": {"H on S": {"energy_in_the_laboratory_eV": 309, "eV_Å²": {"r²SCAN": 5.21, "ZBL": 4.95}}, "S on H": {"energy_in_the_laboratory_eV": 9842, "eV_Å²": {"r²SCAN": 166.0, "ZBL": 157.0}}}}, {"energy_eV": 1000, "area_Å²": {"r²SCAN": 0.0786, "LDA": 0.0785, "PBE0": 0.0786, "ωB97M-V": 0.0786, "Hartree–Fock": 0.0789, "MP2": 0.0786, "CCSD(T)": 0.0786, "ZBL": 0.0777, "Kr–C": 0.0838, "Molière": 0.0798}, "formulas'_errors_in_%_of_r²SCAN's_area": {"ZBL": -1.1, "Kr–C": 6.6, "Molière": 1.6}, "nuclear_stopping": {"H on S": {"energy_in_the_laboratory_eV": 1031, "eV_Å²": {"r²SCAN": 4.79, "ZBL": 4.74}}, "S on H": {"energy_in_the_laboratory_eV": 32806, "eV_Å²": {"r²SCAN": 152.0, "ZBL": 151.0}}}}, {"energy_eV": 3000, "area_Å²": {"r²SCAN": 0.0201, "LDA": 0.0201, "PBE0": 0.0201, "ωB97M-V": 0.0201, "Hartree–Fock": 0.0202, "MP2": 0.0201, "CCSD(T)": 0.0201, "ZBL": 0.0199, "Kr–C": 0.0212, "Molière": 0.0199}, "formulas'_errors_in_%_of_r²SCAN's_area": {"ZBL": -1.2, "Kr–C": 5.4, "Molière": -1.2}, "nuclear_stopping": {"H on S": {"energy_in_the_laboratory_eV": 3094, "eV_Å²": {"r²SCAN": 3.68, "ZBL": 3.64}}, "S on H": {"energy_in_the_laboratory_eV": 98417, "eV_Å²": {"r²SCAN": 117.0, "ZBL": 116.0}}}}]}, "electronic_states": {"about": "In r²SCAN. The screening is the energy as a share of the bare nuclei's repulsion. The spin is the excess of electrons with one spin over those with the other, or 2S. Where S² is well over S(S + 1), the determinant mixes several spin states, and its spin needn't be the true ground state's. Other methods' spins are given where their lowest configuration's differs. A dipole is positive if the second atom's end is. The next configuration's energy is over the lowest's, and is given only where one that was run lies within 1 eV. It has to differ in its numbers of σ, π, δ or φ electrons, or of doubly filled orbitals.", "values": [{"distance_Å": 0.05, "screening": 0.723, "electrons": "10 σ, 7 π", "spin": 1, "S²": 0.76, "highest_filled_level_eV": -8.33, "dipole_D": -0.21, "next_configuration_eV": 0.68, "starts_tried": 5}, {"distance_Å": 0.07, "screening": 0.65, "electrons": "10 σ, 7 π", "spin": 1, "S²": 0.76, "highest_filled_level_eV": -8.23, "dipole_D": -0.36, "next_configuration_eV": 0.98, "starts_tried": 6}, {"distance_Å": 0.1, "screening": 0.558, "electrons": "10 σ, 7 π", "spin": 1, "S²": 0.76, "highest_filled_level_eV": -8.1, "dipole_D": -0.53, "starts_tried": 6}, {"distance_Å": 0.125, "screening": 0.493, "electrons": "10 σ, 7 π", "spin": 1, "S²": 0.76, "highest_filled_level_eV": -8.05, "dipole_D": -0.6, "starts_tried": 6}, {"distance_Å": 0.15, "screening": 0.437, "electrons": "10 σ, 7 π", "spin": 1, "S²": 0.76, "highest_filled_level_eV": -8.02, "dipole_D": -0.62, "starts_tried": 6}, {"distance_Å": 0.2, "screening": 0.352, "electrons": "10 σ, 7 π", "spin": 1, "S²": 0.76, "highest_filled_level_eV": -8.01, "dipole_D": -0.56, "starts_tried": 6}, {"distance_Å": 0.25, "screening": 0.292, "electrons": "10 σ, 7 π", "spin": 1, "S²": 0.76, "highest_filled_level_eV": -7.95, "dipole_D": -0.47, "starts_tried": 6}, {"distance_Å": 0.3, "screening": 0.249, "electrons": "10 σ, 7 π", "spin": 1, "S²": 0.76, "highest_filled_level_eV": -7.81, "dipole_D": -0.42, "starts_tried": 6}, {"distance_Å": 0.35, "screening": 0.214, "electrons": "10 σ, 7 π", "spin": 1, "S²": 0.76, "highest_filled_level_eV": -7.6, "dipole_D": -0.43, "starts_tried": 6}, {"distance_Å": 0.4, "screening": 0.184, "electrons": "10 σ, 7 π", "spin": 1, "S²": 0.76, "highest_filled_level_eV": -7.36, "dipole_D": -0.48, "starts_tried": 6}, {"distance_Å": 0.45, "screening": 0.157, "electrons": "10 σ, 7 π", "spin": 1, "S²": 0.76, "highest_filled_level_eV": -7.16, "dipole_D": -0.55, "starts_tried": 5}, {"distance_Å": 0.5, "screening": 0.131, "electrons": "10 σ, 7 π", "spin": 1, "S²": 0.76, "highest_filled_level_eV": -7.01, "dipole_D": -0.61, "starts_tried": 5}, {"distance_Å": 0.6, "screening": 0.0872, "electrons": "10 σ, 7 π", "spin": 1, "S²": 0.76, "highest_filled_level_eV": -6.82, "dipole_D": -0.7, "starts_tried": 5}, {"distance_Å": 0.7, "screening": 0.0531, "electrons": "10 σ, 7 π", "spin": 1, "S²": 0.76, "highest_filled_level_eV": -6.72, "dipole_D": -0.74, "starts_tried": 5}, {"distance_Å": 0.8, "screening": 0.0276, "electrons": "10 σ, 7 π", "spin": 1, "S²": 0.76, "highest_filled_level_eV": -6.66, "dipole_D": -0.76, "starts_tried": 5}, {"distance_Å": 0.9, "screening": 0.00922, "electrons": "10 σ, 7 π", "spin": 1, "S²": 0.76, "highest_filled_level_eV": -6.61, "dipole_D": -0.76, "starts_tried": 5}, {"distance_Å": 1.0, "screening": -0.00372, "electrons": "10 σ, 7 π", "spin": 1, "S²": 0.76, "highest_filled_level_eV": -6.57, "dipole_D": -0.77, "starts_tried": 5}, {"distance_Å": 1.1, "screening": -0.0125, "electrons": "10 σ, 7 π", "spin": 1, "S²": 0.76, "highest_filled_level_eV": -6.53, "dipole_D": -0.78, "starts_tried": 5}]}, "convergence_with_the_basis": [{"distance_Å": 0.05, "r²SCAN_eV": {"double_zeta": 3332.3, "triple_zeta": 3331.3, "quadruple_zeta": 3331.2}, "triple_over_quadruple_in_%": 0.0}, {"distance_Å": 0.25, "r²SCAN_eV": {"double_zeta": 269.8, "triple_zeta": 269.4, "quadruple_zeta": 269.4}, "triple_over_quadruple_in_%": 0.0}, {"distance_Å": 0.6, "r²SCAN_eV": {"double_zeta": 33.6, "triple_zeta": 33.49, "quadruple_zeta": 33.47}, "triple_over_quadruple_in_%": 0.1}, {"distance_Å": 0.9, "r²SCAN_eV": {"double_zeta": 2.476, "triple_zeta": 2.359, "quadruple_zeta": 2.346}, "triple_over_quadruple_in_%": 0.6}], "against_VASP": {"about": "How close VASP's PAW files can come. These are other runs than those above: r²SCAN without spin and with Fermi smearing of 0.3 eV, for the pair and its atoms, so that both codes treat spin and occupations alike. The values are free energies. VASP had its PBE-made files, a cubic box of 11 Å and the stated cutoff. Its error is against PySCF with all electrons, and includes those of its frozen cores, its overlapping spheres, its cutoff and its box, and that of PySCF's basis. The box's reached 3.5% in tests with Cs, at 3 eV. VASP's error is given as a percentage only where the all-electron repulsion is over 3 eV. A null is a run that didn't converge or finish, as VASP's may not where its spheres overlap far.", "values": [{"distance_Å": 0.3, "all_electrons_eV": 190.0, "VASP_eV": {"H and S at 400 eV": 161.8, "H_h_GW and S_h at 900 eV": 169.0}, "error_in_%": {"H and S at 400 eV": -14.8, "H_h_GW and S_h at 900 eV": -11.0}}, {"distance_Å": 0.35, "all_electrons_eV": 140.0, "VASP_eV": {"H and S at 400 eV": 121.4, "H_h_GW and S_h at 900 eV": 127.3}, "error_in_%": {"H and S at 400 eV": -13.3, "H_h_GW and S_h at 900 eV": -9.0}}, {"distance_Å": 0.4, "all_electrons_eV": 104.9, "VASP_eV": {"H and S at 400 eV": 91.6, "H_h_GW and S_h at 900 eV": 96.44}, "error_in_%": {"H and S at 400 eV": -12.7, "H_h_GW and S_h at 900 eV": -8.1}}, {"distance_Å": 0.45, "all_electrons_eV": 78.95, "VASP_eV": {"H and S at 400 eV": 69.09, "H_h_GW and S_h at 900 eV": 73.06}, "error_in_%": {"H and S at 400 eV": -12.5, "H_h_GW and S_h at 900 eV": -7.5}}, {"distance_Å": 0.5, "all_electrons_eV": 59.18, "VASP_eV": {"H and S at 400 eV": 51.86, "H_h_GW and S_h at 900 eV": 55.13}, "error_in_%": {"H and S at 400 eV": -12.4, "H_h_GW and S_h at 900 eV": -6.8}}, {"distance_Å": 0.6, "all_electrons_eV": 32.24, "VASP_eV": {"H and S at 400 eV": 28.28, "H_h_GW and S_h at 900 eV": 30.48}, "error_in_%": {"H and S at 400 eV": -12.3, "H_h_GW and S_h at 900 eV": -5.5}}, {"distance_Å": 0.7, "all_electrons_eV": 16.21, "VASP_eV": {"H and S at 400 eV": 14.17, "H_h_GW and S_h at 900 eV": 15.52}, "error_in_%": {"H and S at 400 eV": -12.6, "H_h_GW and S_h at 900 eV": -4.2}}, {"distance_Å": 0.8, "all_electrons_eV": 6.693, "VASP_eV": {"H and S at 400 eV": 5.726, "H_h_GW and S_h at 900 eV": 6.432}, "error_in_%": {"H and S at 400 eV": -14.5, "H_h_GW and S_h at 900 eV": -3.9}}, {"distance_Å": 0.9, "all_electrons_eV": 1.098, "VASP_eV": {"H and S at 400 eV": 0.691, "H_h_GW and S_h at 900 eV": 0.979}}, {"distance_Å": 1.0, "all_electrons_eV": -2.123, "VASP_eV": {"H and S at 400 eV": -2.274, "H_h_GW and S_h at 900 eV": -2.189}}, {"distance_Å": 1.1, "all_electrons_eV": -3.892, "VASP_eV": {"H and S at 400 eV": -3.945, "H_h_GW and S_h at 900 eV": -3.929}}, {"distance_Å": 1.2, "all_electrons_eV": -4.768, "VASP_eV": {"H and S at 400 eV": -4.791, "H_h_GW and S_h at 900 eV": -4.786}}, {"distance_Å": 1.3, "all_electrons_eV": -5.095, "VASP_eV": {"H and S at 400 eV": -5.112, "H_h_GW and S_h at 900 eV": -5.104}}]}, "run_times": ["a free atom's levels in PySCF, in r²SCAN and then Hartree–Fock, to choose its frozen core, 2 runs (1 atoms): 2 to 3 s each on 16 vCPUs (AMD EPYC).", "all-electron runs of a free atom in PySCF: a search of its configurations in r²SCAN, and then LDA, PBE0, ωB97M-V, Hartree–Fock, MP2 and CCSD(T), 2 runs (1 atoms): 9 to 21 s each on 16 vCPUs (AMD EPYC).", "all-electron runs of the pair at each distance in PySCF: a search of its configurations in r²SCAN, and then LDA, PBE0, ωB97M-V, Hartree–Fock, MP2 and CCSD(T) (2 atoms): 213 s on 16 vCPUs (AMD EPYC).", "a search of the pair's configurations, in all-electron Hartree–Fock in PySCF (2 atoms): 10 s on 16 vCPUs (AMD EPYC).", "all-electron r²SCAN single points without spin in PySCF, of the pair and its atoms (2 atoms): 13 s on 16 vCPUs (AMD EPYC)."]}